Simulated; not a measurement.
{"formula": "AgAsS2", "space_group": "C2/c", "property": "effective masses", "method": {"name": "r²SCAN without spin–orbit coupling or phonons, as the bare bands' conductivity masses, averaged over each edge's carriers at 300 K", "program": "The DFT code and BoltzTraP2 26.3.1", "known_error": "In our tests against HSE06 with spin–orbit coupling, r²SCAN's mean masses were 8% off for the electrons of 12 semiconductors and 13% off for the holes of nine, which were mostly too light."}, "notes": ["A carrier's mass is the harmonic mean over directions.", "The distance to the next band is the least at one k-point, among the states within 0.1 eV of the edge.", "Coordinates of k are in the reciprocal axes of the conventional cell.", "The remaining notes are on the crystal's structure and ground state.", "A crystal with this formula and space group has been made, but this one began from another, predicted structure, and needn't have the same arrangement of atoms.", "r²SCAN puts Cu's and Ag's filled d levels too high, so such a compound's gap is typically 0.6 to 1.1 eV too narrow, and can close."], "caution": "Some of these results are doubtful; see the notes after them.", "structure": {"cell": {"a": 12.725, "b": 4.518, "c": 12.698, "beta": 93.53}, "sites": [["Ag", "4a", 0, 0, 0], ["Ag", "4e", 0, 0.421, 0.25], ["As", "8f", 0.2309, 0.067, 0.8612], ["S", "8f", 0.1012, 0.36, 0.9116], ["S", "8f", 0.1548, 0.077, 0.198]], "relaxed_in": "r²SCAN", "starting_structure": "a calculated one from the Open Quantum Materials Database"}, "values": {"electron_mass_mₑ": 0.86, "electron_masses_by_direction_mₑ": {"at 8° from [101]": 0.41, "along b": 1.4, "at 8° from [10−1]": 3.0}, "electron_density_of_states_mass_mₑ": 2.6, "effective_density_of_conduction_states_at_300_K_per_cm3": 1.1e+20, "conduction_bottom_at": "near k = (0.88, 0.18, 0.12)", "distance_to_the_next_conduction_band_eV": 0.0, "hole_mass_mₑ": 1.2, "hole_masses_by_direction_mₑ": {"along b": 0.99, "at 16° from [101]": 1.2, "at 16° from [10−1]": 1.4}, "hole_density_of_states_mass_mₑ": 2.1, "effective_density_of_valence_states_at_300_K_per_cm3": 7.5e+19, "valence_top_at": "near k = (0.01, 0.32, −0.07)", "distance_to_the_next_valence_band_eV": 0.12}, "ground_state": {"method": "r²SCAN", "program": "dft", "energy_above_hull_meV_per_atom": 0, "magnetic_order": "none"}, "notes_on_the_results": {"notes": ["HSE06 puts the valence top at Γ, so the holes' masses may differ from these."]}, "run_times": {"this_property": ["r²SCAN single point with band energies, 6 runs (16 atoms, 24 k-points): from 10 s (bands at 50 k-points) to 50 s (bands at 286 k-points) on 16 vCPUs (AMD EPYC), summing to 2.5 min.", "r²SCAN single point with band energies (16 atoms, 24 k-points, bands at 2 k-points): 11 s on 4 vCPUs (AMD EPYC).", "BoltzTraP2, band interpolation and Boltzmann transport (16 atoms, 8 bands, 812 irreducible k-points): 32 s on 4 vCPUs (AMD EPYC).", "Together these used 43 vCPU-minutes."]}}